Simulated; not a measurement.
{"formula": "Ti10Ga6N", "space_group": "P-31m", "property": "electron–phonon coupling and superconductivity", "method": {"name": "An attempt at harmonic phonons and their coupling to the electrons by linear response in r²SCAN, without spin–orbit coupling, and then at the isotropic Eliashberg equations, with an assumed μ* of 0.13, the conventional value (arXiv:cond-mat/9604124), which we take at the phonons' root mean square energy", "program": "dft", "known_error": "In our tests on 39 superconductors it gave 0.3 to 5.5 times the measured transition temperature, and typically 1.3 times, on 20 its λ was typically 1.5 times the value inferred from experiment, and a few metals that hardly superconduct, or don't, got transitions of up to 12 K."}, "notes": ["The remaining notes are on the crystal's structure and ground state.", "r²SCAN can give a metal moments that are too large, or that the real one lacks, and can choose the wrong order."], "caution": "Some of these results are doubtful; see the notes after them.", "structure": {"cell": {"a": 7.562, "c": 5.277}, "sites": [["Ti", "2c", "1/3", "2/3", 0], ["Ti", "2d", "1/3", "2/3", 0.5], ["Ti", "6k", 0.2298, 0, 0.2375], ["Ga", "6k", 0.3999, 0, 0.7446], ["N", "1a", 0, 0, 0]], "relaxed_in": "r²SCAN", "starting_structure": "a guess, made by putting other elements into another crystal's structure, and relaxing or resizing it with learned potentials"}, "values": {"electron_phonon_coupling_lambda": null, "superconducting_temperature_K": null}, "ground_state": {"method": "r²SCAN", "program": "dft", "energy_above_hull_meV_per_atom": 4, "magnetic_order": "ferromagnetic"}, "notes_on_the_results": {"notes": ["No value is given. The ground state has moments, which a run in PBEsol didn't keep, and this calculation is of the crystal without them.", "The run's numbers follow all the same. They may be far off.", "The DFT code relaxed the crystal again in r²SCAN, where its volume is 0.3% smaller. Linear response gave its harmonic phonons and their coupling to the electrons, on a mesh that stands for a supercell 15 Å wide. The electrons' smearing of 0.4 eV, with which the phonons were calculated, can hide a weak charge-density wave. For the sums over the Fermi surface, the phonons and their coupling were interpolated onto a much denser mesh.", "Coupling: λ = 0.80, with 1.14 states per eV per atom at r²SCAN's Fermi level. The density of states is averaged over much less than 0.1 eV, and a mean over that range differs from it. The phonons that couple have a logarithmic mean of 17.3 meV and a root mean square of 22.7 meV, so λ⟨ω²⟩ = 410 meV². That product goes inversely as the mass of the atoms that move, so it weighs light atoms most, and compares the strength of scattering only between crystals of like masses. The highest phonon is 59.9 meV.", "Phonons under 19.6 meV give half of λ. By wavevector, the 44% of the zone that couples most strongly gives half. The three lowest of the 51 branches give 26%. By the atoms that move, Ti gives 0.43, Ga gives 0.35 and N gives 0.02.", "Transition: the isotropic Eliashberg equations give 6.9 K with an assumed repulsion of μ* = 0.13 at the phonons' root mean square energy, 8.9 K with 0.10 and 5.2 K with 0.16. McMillan's formula gives 7.5 K, and Allen and Dynes's 7.9 K.", "The anisotropic equations, which let the gap vary over the Fermi surface as it can in a clean crystal, and follow the density of states away from the Fermi level, give 7.7 K. At a quarter of that temperature, the middle 90% of the states at the Fermi level have gaps of 0.92 to 1.52 meV, a spread of 51% of their mean.", "The coupling makes the electrons 1 + λ = 1.80 times as heavy, and with that their heat capacity over the temperature is γ = 82.39 mJ/(mol K²) per formula unit. The bands alone give a plasma energy of E = 2.4 eV and a Fermi speed of v = 0.17 × 10⁶ m/s, in the mean over directions. Without defects, the London penetration depth is then ħc√(1 + λ)/E = 112 nm. Mitrović's fit gives a superconducting gap of Δ = 1.09 meV for the isotropic transition, and so a coherence length of ħv/(πΔ(1 + λ)) = 18.1 nm.", "With an eighth of the points on the mesh for the Fermi surface, λ comes out within 1%, and the transition within 0.1 K. The full mesh's density of states is within 3% of the converged one. The phonons' own mesh wasn't refined. At q = (0, 0, 0.5) and q = (0.5, 0, 0.5) in the reciprocal axes of the cell that is given, where a distortion would double the primitive cell, the phonons are merely interpolated, so an instability there could be missed.", "The Fermi level lies on a narrow peak, where the density of states is 33% above its mean over about 0.2 eV either way. The smeared phonons don't feel that peak, and scattering would wash it out, so λ may be too high. Spin fluctuations are left out, and if they are strong here they would lower the transition, or remove it."]}, "run_times": {"this_property": ["r²SCAN single point (17 atoms, 45 k-points): 9 s on 4 vCPUs (AMD EPYC).", "r²SCAN single point (17 atoms, 490 k-points): 12 s on 16 vCPUs (AMD EPYC).", "r²SCAN relaxation (17 atoms, 175 k-points, 5 steps): 16 s on 16 vCPUs (AMD EPYC).", "r²SCAN DFPT electron–phonon coupling with its ground state, Boltzmann resistivity and Eliashberg equations (17 atoms, 96 k-points, 12-point q-mesh, 2,592-point fine k- and q-mesh): 25 min on 60 vCPUs (Intel Xeon).", "Together these used 25 vCPU-hours."]}}